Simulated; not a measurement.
{"formula": "NaBeF3", "space_group": "C2/c", "property": "refractive index and optical absorption", "method": {"name": "r²SCAN by independent particles, moved to HSE06's gap, without excitons, local fields, phonons or spin–orbit coupling", "program": "dft", "known_error": "In our tests on 54 crystals with direct gaps over 1.2 eV, it missed the refractive index measured below the gap by 3% on average, while Abbe numbers were about a quarter too high, and absorption near the edge was often only half the measured."}, "notes": ["The onsets rest on HSE06's gap, which is too narrow in such halides, and leave out excitons, which lower a real edge and so take back part of that error. In our tests on five, that gap lay from 1.5 eV under the measured edge of absorption to 0.3 above it.", "The remaining notes are on the crystal's structure and ground state.", "The gap of a halide in r²SCAN is typically 25 to 35% too narrow, by our tests."], "structure": {"cell": {"a": 9.666, "b": 9.353, "c": 4.978, "beta": 100.91}, "sites": [["Na", "4e", 0, 0.098, 0.25], ["Na", "4e", 0, 0.6984, 0.25], ["Be", "8f", 0.2095, 0.4128, 0.2731], ["F", "8f", 0.1309, 0.0948, 0.6706], ["F", "8f", 0.1344, 0.2781, 0.1672], ["F", "8f", 0.1572, 0.4644, 0.5466]], "relaxed_in": "r²SCAN", "starting_structure": "a guess, made by putting other elements into another crystal's structure, and relaxing or resizing it with learned potentials"}, "values": {"refractive_index_at_long_wavelengths": 1.33, "electronic_permittivity": 1.77, "refractive_index_at_589_nm": 1.34, "birefringence_at_long_wavelengths": 0.002, "birefringence_at_589_nm": 0.002, "abbe_number": 140, "onset_of_direct_absorption_at_1_per_μm_eV": 9.68, "onset_above_band_gap_eV": 0.14, "onset_of_direct_absorption_at_10_per_μm_eV": 10.59, "direct_absorption_at_589_nm_per_μm": 0, "efficiency_of_an_ideal_solar_cell_0.5_μm_thick_by_direct_absorption_percent": 0.0}, "ground_state": {"method": "r²SCAN", "program": "dft", "energy_above_hull_meV_per_atom": 0, "magnetic_order": "none"}, "notes_on_the_results": {"notes": ["Every transition is moved up by 1.43 eV, which makes the least direct gap 9.55 eV, as in HSE06. That is also its band gap, to within 0.02 eV.", "The transition across r²SCAN's least direct gap, at Γ, is allowed: its Kane energy 2|p|²/m is 1.01 eV, as a mean over polarisations.", "Some polarisation reaches 1 per μm at 9.57 eV, and at 10.06 eV all of them do, a spread of 0.49 eV. The first polarisation lies at 29° from a and the last along b, 90° apart."]}, "run_times": {"this_property": ["HSE06 single point with band energies (20 atoms, 30 k-points, bands at 4 k-points): 14 s on 16 vCPUs (Intel Xeon).", "r²SCAN single point with independent-particle optics (20 atoms, 75 k-points, 126 bands, k·p interpolation between the k-points): 69 s on 4 vCPUs (Intel Xeon).", "r²SCAN single point with independent-particle optics (20 atoms, 75 k-points, 1 k-point for the optics, 43 empty bands): 21 s on 4 vCPUs (Intel Xeon).", "Together these used 9.7 vCPU-minutes."]}}